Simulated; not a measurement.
{"formula": "BaErAgS3", "space_group": "C2/m", "property": "vacancy", "of": {"defect": "Er vacancy", "charge": 0}, "method": {"name": "r²SCAN supercell, relaxed in a fixed cell", "program": "our DFT code", "known_error": "In 25 pure metals the vacancy's energy was 0.3 eV from the measured one on average and up to 1.1 eV off, and five vacancies other than O's in compounds with a gap were 0.2 to 1.1 eV too low; no alloy or metallic compound was checked, and of magnetic compounds only two oxides, whose O vacancies were 0.3 and 0.9 eV too high."}, "notes": ["Only the neutral defect was calculated, though in a crystal with a gap a charged one may cost less.", "The remaining notes are on the crystal's structure and ground state.", "Er is calculated as trivalent, with its 4f electrons held in the core, so their moment and levels are left out. Its PAW file is pslibrary's, regenerated with an added f projector that was set by agreement with VASP.", "r²SCAN puts Cu's and Ag's filled d levels too high, so such a compound's gap is typically 0.6 to 1.1 eV too narrow, and can close."], "values": {"formation_energy_with_its_atom_put_in_its_element_eV": null, "element_as": null, "change_of_net_moment_without_4f_moments_muB": null}, "structure": {"cell": {"a": 17.442, "b": 4.03, "c": 8.553, "beta": 102.87}, "sites": [["Ag", "4i", 0.0188, 0, 0.7104], ["Ba", "4i", 0.3642, 0, 0.9296], ["Er", "4i", 0.3363, 0, 0.4198], ["S", "2a", 0, 0, 0], ["S", "2d", 0, 0.5, 0.5], ["S", "4i", 0.1748, 0, 0.3707], ["S", "4i", 0.1763, 0, 0.7997]], "relaxed_in": "r²SCAN", "starting_structure": "a measured one from the Crystallography Open Database"}, "ground_state": {"method": "r²SCAN", "program": "our DFT code", "energy_above_hull_meV_per_atom": 11, "magnetic_order_without_4f_moments": "none"}, "notes_on_the_results": {"notes": ["Its energy isn't settled. One S lies 8.7 Å away, about as far as the supercell reaches, yet its bond to one Ba, which is 6.6 Å from the defect, goes from 3.22 to 3.54 Å. So the distortion may be that of the defect and its copies together, and a lone one's may differ. In a supercell of 72 atoms that repeats every 12.1 Å, the calculation gave 8.04 eV for the vacancy, against hcp Er (space group P6_3/mmc; taken without spin, though weak 5d moments would lower that metal by about 20 meV per atom in r²SCAN with 4f frozen). That is after 0.21 eV was taken off, by an estimate, for electrons or holes that crowd the bands. The cell's net moment changed by 0.66 μB. A lone vacancy's energy in this crystal may be very different, so nothing here counts as a value. A learned potential (PET-OMat) gave DFT its first guess. Eight further starting structures for DFT had a new bond between two of the vacancy's anions, or one anion moved into the empty site. Those gave no clearly lower form."]}, "run_times": {"this_property": ["The learned potential PET-OMat, relaxations of a supercell with a vacancy (71 atoms, 1 defect position): 53 s on 16 vCPUs (AMD EPYC).", "Our DFT code, r²SCAN relaxation in a fixed cell, 20 runs (4 k-points): from 44 s (71 atoms, 8 steps) to 3.2 min (71 atoms, spin-polarised, 14 steps) on 16 vCPUs (AMD EPYC), summing to 29 min.", "Our DFT code, r²SCAN single point, 24 runs (71 atoms, spin-polarised): from 30 s (4 k-points) to 85 s (12 k-points) on 16 vCPUs (AMD EPYC), summing to 17 min.", "Our DFT code, r²SCAN single point, 2 runs (12 atoms): 11 s (24 k-points) and 33 s (72 k-points) on 4 vCPUs (AMD EPYC).", "Together these used 13 vCPU-hours.", "Its runs, timed or not, include those on the perfect crystal, but not any shared ones behind its element's energy."]}}